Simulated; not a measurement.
{"property": "binding of a point defect to a dislocation", "host": "GaP", "host_structure": "zinc-blende", "dislocation": "Lomer edge dislocation", "burgers_vector": "1/2⟨110⟩, 3.86 Å long", "line": "⟨110⟩", "glide_plane": "{001}", "core": "Ga core", "form": "5/7 ring (rings as seen along the line)", "defect": "Ga in place of P", "series": ["Substitutes for P, and its vacancy, at the Lomer edge dislocation (Ga core) in GaP, by defect", "Ga in place of P at the dislocations of GaP, by dislocation"], "definition": "The defect's energy in the perfect crystal less that at its best place found at the core, each over the same cell without it, so that a positive value means attraction. The defect is defined by the atoms added and removed, and may take any shape. The main value has the Fermi level at the middle of each method's own gap, and on each side the charge that HSE06 makes stable there, among those found. The cores' own bands keep their filling.", "cell": "A periodic cell of 560 atoms, 15.4 Å long along the line, has two straight dislocations of opposite sign. Each lies 19 Å from the nearest other, and the cell was strained to cancel its mean stress, except along the line. The two cores are chemically unlike, and can carry opposite charges, which shifts each one's electrostatic potential. One dislocation takes the defect.", "method": "Plane-wave PAW DFT in our DFT code, at 0 K, with no vibrations or spin–orbit coupling. Every run has a cutoff of 330 eV (the middle of its fade, and below the program's default for many elements) and Gaussian smearing of 0.01 eV. r²SCAN relaxed the structures, at its own lattice. The values in HSE06 and a dielectric-dependent r²SCAN hybrid (10.7% exact exchange, which is 1/ε∞ in r²SCAN) are single points on those. Each supercell's energy follows our DFT code's search for lower electronic states, magnetic ones included. The reference is a perfect supercell of 576 atoms with the same length along the line. Forces are under 0.02 eV/Å, at the k-point (¼, ¼, ¼). Charged cells have Kumagai and Oba's correction, with r²SCAN's static permittivity (a mean of 11.4), and the two cells are aligned by the potential at the atoms farthest from the cores. A charge counts only where our own test finds its carriers bound to the defect, and not spread through the cell or along a core. A carrier that only a hybrid's own relaxation would trap is missed.", "search": "At the core the learned potential PET-MAD made 54 relaxations, from unlike sites and from random leaps. At each charge of the main search another learned potential relaxed 34 starts. DFT relaxed 28 structures: the lowest of those and some sites picked for their strain or bonding, and at other charges its own lowest and some with a bond opened. The perfect crystal was searched likewise, with 15 in DFT.", "known_errors": "This kind of calculation missed its small check against measurements. In Si, r²SCAN binds neutral O 44% and neutral B 90% more strongly than measured, and neutral Au 53% more weakly, though measurements average over sites. A weaker check of sites, mostly against images of nitride alloys, passed with 9 of 10: in eight cases in GaN, AlN and diamond (four from one experiment) r²SCAN puts the solute on the observed side of the core, as its size alone would, and in GaN it picks the dislocation that gathers more Al, but not the one that gathers more Mg. Binding energies in other hosts, and the charge levels, are unchecked. In 15 repeats, a cell with 1.8 times the atoms changed r²SCAN's binding by 0.025 eV (3%) on average, and by up to 0.08 eV (20%) for a charged dopant in GaAs. In 5, a longer line changed it by 0.016 eV (1%) on average. In 29 random cases, two searches from different seeds, one twice as wide and neither with exchanges of atoms, gave main values within 0.05 eV in 25. For a vacancy and an interstitial in SiC they differed by 0.6 and 0.7 eV (19 and 66%). In 6 cases the energy at some charge differed by over 0.1 eV, so the other charges and the levels are less sure. On 67 bindings in 14 semiconductors, r²SCAN in VASP differed by 0.024 eV (2%) on average, and at most by 0.18 eV (43%), for Cu in InP. That leaves out five in which VASP ended in another spin state, and those in which it gave no value. In 58 tests of r²SCAN, PBEsol and RPBE on small cells, these settings gave forces within 0.5% of those at 600 eV with the default cores.", "doubts": ["A charged defect's binding here includes the electrostatic potential of a charged line, which depends on the distance to the other core, and in a real crystal on its screening.", "Some of these results are doubtful; see the notes after them."], "charge": {"at_the_core": -1, "in_the_perfect_crystal": -1}, "binding_energy_eV": {"r²SCAN": 1.22, "HSE06": 1.3, "dielectric-dependent r²SCAN hybrid": 1.25}, "by_charge": {"+2": {"r²SCAN at the core": "4 Ga at 2.54–3.14 Å, 0.0 μB", "r²SCAN in the perfect crystal": "4 Ga at 2.39–2.72 Å, 0.0 μB, and metastable, as freeing carriers to a band gains 0.25 eV"}, "+1": {"r²SCAN at the core": "4 Ga at 2.46–2.68 Å, 1.0 μB", "r²SCAN in the perfect crystal": "4 Ga at 2.51–2.52 Å, 3.0 μB", "binding_eV": {"r²SCAN": 1.27, "HSE06": 1.4}}, "0": {"r²SCAN at the core": "4 Ga at 2.54–2.75 Å, 0.0 μB", "r²SCAN in the perfect crystal": "4 Ga at 2.35–2.57 Å, 0.0 μB", "binding_eV": {"r²SCAN": 1.37, "HSE06": 1.5}}, "−1": {"r²SCAN at the core": "4 Ga at 2.53–2.57 Å, 1.0 μB", "r²SCAN in the perfect crystal": "4 Ga at 2.36–2.50 Å, 1.0 μB", "binding_eV": {"r²SCAN": 1.22, "HSE06": 1.3}}, "−2": {"r²SCAN at the core": "4 Ga at 2.43–2.51 Å, 0.0 μB", "r²SCAN in the perfect crystal": "4 Ga at 2.33–2.34 Å, 0.0 μB", "binding_eV": {"r²SCAN": 1.16, "HSE06": 1.25}}}, "charge_levels": {"about": "Transitions between the charges that count, in eV above the perfect crystal's valence edge, so with no shallow, hydrogen-like ones. HSE06 has only the charges that r²SCAN makes stable, or nearly so, in or near its gap, at the core or in the crystal. The core's are given only within the window in which the clean core stays neutral, as judged by the clean array's bands and by opening a bond to trap two carriers.", "r²SCAN": {"crystal's_gap": 1.85, "in_the_perfect_crystal": {"+1/0": 0.35, "0/−1": 0.47, "−1/−2": 0.95}, "window": [0.34, 1.14], "at_the_core": {"0/−1": 0.62, "−1/−2": 1.0}, "binding_eV_with_the_Fermi_level_at_the_window's_ends": [1.36, 1.16]}, "HSE06": {"crystal's_gap": 2.23, "in_the_perfect_crystal": {"+1/0": 0.59, "0/−1": 0.73, "−1/−2": 1.22}, "window": [0.5, 1.59], "at_the_core": {"+2/0": 0.57, "0/−1": 0.93, "−1/−2": 1.27}, "binding_eV_with_the_Fermi_level_at_the_window's_ends": [1.55, 1.25]}}, "by_place": {"about": "r²SCAN's binding at each unlike place that it relaxed, with the charge 0 there and in the perfect crystal. ", "columns": ["x from the core's middle (Å)", "y", "the clean site's volume (% over the crystal's)", "nearest atoms", "binding (eV)"], "rows": [[0.0, 2.1, 24.3, "4 Ga at 2.54–2.75 Å", 1.37], [0.0, 2.1, 24.3, "4 Ga at 2.54–3.08 Å", 1.36], [-0.6, 2.7, 24.3, "3 Ga at 2.41–2.45 Å", 1.23], [2.9, 0.0, 2.2, "4 Ga at 2.41–2.67 Å"], [9.4, -8.0, -0.1, "4 Ga at 2.35–2.56 Å", 0.25, "between the dislocations"], [0.0, -5.7, -7.2, "4 Ga at 2.35–2.39 Å", 0.01]]}, "structures_in_r²SCAN": {"about": "Of the main states. Atoms are given in Å from the guest, with z along the line, and at the core y normal to {001}. The crystal's nearest neighbours are 2.36 Å apart. A Löwdin charge depends on its basis, and suits only a comparison of the two places.", "clean_core": {"period_ang": 3.86, "in_7.71_ang_of_line": {"rings_of_3_4_5_or_7_atoms": {"5": 4, "7": 4}, "atoms_without_their_four_usual_neighbours": {"Ga bonded to 1 Ga and 3 P": 4}}, "shortest_and_longest_bonds_ang": {"Ga–P": [2.27, 2.62], "Ga–Ga": [2.42, 2.42]}, "least_and_greatest_bond_angle_deg": [99, 133]}, "at_the_core": {"ang_from_the_core's_middle": 2.2, "side": "away from the extra half-plane (stretched)", "clean_site's_Voronoi_volume_percent_over_the_crystal's": 24.3, "clean_site's_neighbours": {"Ga": 4}, "electron's_potential_energy_at_the_clean_site_over_the_far_atoms'_eV": -0.1, "nearest_atoms": "4 Ga at 2.53–2.57 Å", "ang_off_its_site": 0.2, "host_atoms_that_moved_over_0.3_bonds": 0, "Lowdin_charge_e": -0.17, "moment_added_to_the_cell_muB": 1.0, "guest's_Hirshfeld_moment_muB": 0.22, "charge_correction_eV": 0.06, "atoms": ["Ga 0.00 0.00 0.00", "Ga -2.33 -0.98 0.00", "Ga 2.33 -0.98 0.00", "Ga 0.00 1.76 1.86", "Ga 0.00 1.76 -1.87", "P 0.00 0.20 3.81", "P 0.00 0.20 -3.81", "P 2.84 -2.30 1.92", "P -2.84 -2.30 1.92", "P 2.85 -2.30 -1.92", "P -2.85 -2.30 -1.92"]}, "in_the_perfect_crystal": {"nearest_atoms": "4 Ga at 2.36–2.50 Å", "ang_off_its_site": 0.07, "host_atoms_that_moved_over_0.3_bonds": 0, "Lowdin_charge_e": -0.25, "moment_added_to_the_cell_muB": 1.0, "guest's_Hirshfeld_moment_muB": 0.23, "charge_correction_eV": 0.07, "atoms": ["Ga 0.00 0.00 0.00", "Ga 2.20 0.84 -0.11", "Ga -0.07 -2.36 -0.12", "Ga -1.20 0.85 1.85", "Ga -1.19 0.83 -2.04", "P 1.06 -3.14 1.84", "P -0.06 0.04 3.79", "P 3.32 0.04 1.85", "P 2.24 3.21 -0.05", "P 3.36 0.03 -2.00", "P -0.02 0.01 -3.91", "P -2.28 -3.18 -0.06", "P 1.09 -3.18 -2.01", "P -3.42 0.03 1.91", "P -1.17 3.21 1.91", "P -1.14 3.19 -1.97", "P -3.40 0.01 -1.97"]}}, "notes_on_the_results": {"doubts": ["So whatever happens over about 5 Å from a core may owe more to the cell than to a lone dislocation."]}, "run_times": ["r²SCAN relaxation of the host alone in the dipole's cell, with a search for lower electronic states, in our DFT code (560 atoms): 37 s on one H200.", "a search of a defect's sites and shapes, with the learned potential PET-MAD, 2 runs (560 to 576 atoms): 183 to 263 s each on 16 vCPUs (Intel Xeon).", "r²SCAN relaxation of the defect in the dipole's cell, with a search for lower electronic states, in our DFT code, 28 runs (560 atoms): 42 to 283 s each on one H100.", "relaxations with a learned potential, and not DFT, 10 runs (560 to 576 atoms): 4 to 9 s each on one shared H100.", "r²SCAN relaxation of the host after the guest has left, in the dipole's cell, with a search for lower electronic states, in our DFT code (560 atoms): 53 s on one H100.", "HSE06 single point of the defect in the dipole's cell, with a search for lower electronic states, in our DFT code, 5 runs (560 atoms): 83 to 94 s each on one H100.", "HSE06 single point of the host alone in the dipole's cell, with a search for lower electronic states, in our DFT code (560 atoms): 84 s on one H200.", "r²SCAN relaxation of carriers that the clean core traps, in the dipole's cell, with a search for lower electronic states, in our DFT code (560 atoms): 41 s on one H200.", "HSE06 single point of carriers that the clean core traps, in the dipole's cell, with a search for lower electronic states, in our DFT code (560 atoms): 81 s on one H100.", "r²SCAN relaxation of carriers that the clean core traps, in the dipole's cell, with a search for lower electronic states, in our DFT code (560 atoms): 63 s on one H100.", "dielectric-dependent r²SCAN hybrid single point of the defect in the dipole's cell, with a search for lower electronic states, in our DFT code (560 atoms): 122 s on one H100.", "dielectric-dependent r²SCAN hybrid single point of the host alone in the dipole's cell, with a search for lower electronic states, in our DFT code (560 atoms): 104 s on one H200.", "r²SCAN relaxation of the host alone in the perfect supercell, with a search for lower electronic states, in our DFT code (576 atoms): 35 s on one H200.", "r²SCAN relaxation of the defect in the perfect supercell, with a search for lower electronic states, in our DFT code, 15 runs (576 atoms): 43 to 375 s each on one H100.", "HSE06 single point of the defect in the perfect supercell, with a search for lower electronic states, in our DFT code, 5 runs (576 atoms): 95 to 954 s each on one H100.", "HSE06 single point of the host alone in the perfect supercell, with a search for lower electronic states, in our DFT code (576 atoms): 79 s on one H200.", "dielectric-dependent r²SCAN hybrid single point of the defect in the perfect supercell, with a search for lower electronic states, in our DFT code (576 atoms): 128 s on one H100.", "dielectric-dependent r²SCAN hybrid single point of the host alone in the perfect supercell, with a search for lower electronic states, in our DFT code (576 atoms): 112 s on one H200."]}